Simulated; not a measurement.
{"formula": "Ca2YMoO6", "space_group": "P2_1/c", "property": "band gap", "method": {"name": "HSE06, without phonons or spin–orbit coupling", "program": "dft", "known_error": "In our one test on a magnet of a 4d or 5d metal HSE06's gap was about 2 eV wider than the measured one, and in 44 magnetic insulators of 3d metals it missed by 0.7 eV on average."}, "notes": ["Those differ slightly, which adds to the error of any difference between the runs, and can by itself fail a check.", "The least direct gap is taken within one spin.", "HSE06's band edges were sought on its k-mesh, at points where the ground state's bands lie at or near their edges, and where its own levels pointed to a narrower gap. So a place that symmetry doesn't fix is usually taken from those bands, and is only rough.", "An atomic sphere holds only a third to three quarters of a 4d or 5d ion's spin.", "Coordinates of k are in the reciprocal axes of the conventional cell.", "The remaining notes are on the crystal's structure and ground state.", "The gap in r²SCAN+U may be too narrow, but a U on Mo or W can also open a gap in a crystal that is really a metal.", "r²SCAN+U can choose the wrong magnetic order, or give one to a crystal that really has none.", "A U can give moments to a compound with one d electron that really has none, as it does the metal SrVO₃, and VO₂, whose ions really pair."], "caution": "Some of these results are doubtful; see the notes after them.", "values": {"band_gap_eV": 1.25, "gap_type": "indirect", "valence_top_at": "zone-boundary point k = (0.5, 0, −1)", "conduction_bottom_at": "Γ", "least_direct_gap_eV": 1.56, "least_direct_gap_at": "near k = (0.05, 0, 0.35)", "sizes_of_the_largest_moments_within_atomic_spheres_μB": {"Mo": 0.52}}, "structure": {"cell": {"a": 5.547, "b": 5.792, "c": 9.839, "beta": 125.08}, "sites": [["Ca", "4e", 0.2385, 0.0566, 0.7499], ["Y", "2a", 0, 0, 0], ["Mo", "2d", 0.5, 0, 0.5], ["O", "4e", 0.1656, 0.1762, 0.4492], ["O", "4e", 0.2564, 0.7099, 0.4354], ["O", "4e", 0.377, 0.0494, 0.2652]], "relaxed_in": "r²SCAN+U (U = 2.7 eV on Mo)", "starting_structure": "a calculated one from the Alexandria database"}, "ground_state": {"method": "r²SCAN+U", "program": "dft", "energy_above_hull_meV_per_atom": 30, "band_gap_eV": 0.87, "magnetic_order": "ferromagnetic", "kind_of_order_is_decided_in_this_method": false}, "notes_on_the_results": {"notes": ["Both edges belong to the majority spin.", "HSE06 can hold up moments and open a false gap in a compound of a 4d or 5d metal that is really a metal, as many ruthenates and molybdates are.", "The remaining notes are on the crystal's structure and ground state.", "The magnetic order is undecided, since the lowest states are too close to rank with confidence.", "The gap depends on the order: in r²SCAN+U and on the same k-points, another state, with opposed spins and no net moment, has a gap that is 0.39 eV wider."]}, "run_times": {"this_property": ["HSE06 single point with band energies (20 atoms, 36 k-points, bands at 7 k-points, spin-polarised): 90 s on 16 vCPUs (AMD EPYC).", "PBEsol+U single point, 2 runs (20 atoms, 12 k-points, spin-polarised): 10 to 11 s each on 4 vCPUs (AMD EPYC).", "PBEsol+U search for the lowest filling of the orbitals (20 atoms, 12 k-points, spin-polarised, light settings): 1.9 min on 4 vCPUs (AMD EPYC).", "HSE06 single point with band energies (20 atoms, 36 k-points, bands at 7 k-points, spin-polarised): 5.7 min on 16 vCPUs (AMD EPYC).", "Together these used 2.1 vCPU-hours."]}}